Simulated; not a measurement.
{"formula": "Cs2KUCl6", "space_group": "Fm-3m", "property": "orbital make-up of the electronic states", "method": {"name": "r²SCAN+U (U = 1 eV on uranium), with Löwdin's projections of the states", "program": "dft", "known_error": "We haven't tested it with a U on an f shell, and without a U another choice of orbitals often changes a share by 10 to 60% of itself, and typically moves a centre by 0.1 eV, or by 0.3 for an early metal's d and 0.7 for a metal's p."}, "notes": ["The DFT code projects the states on free atoms' orbitals, made orthogonal by Löwdin's method, and our own script averages over energy, so counts and shares are approximate.", "A shell's centre is the mean energy of the middle 80% of its filled states, over all its element's atoms, and its marks are the means around their 10% and 90% points. Its count includes its share of the bonds, so a formally empty shell has one too.", "Energies are from the valence-band top, and states are counted down to −12 eV, or −17 for Cs 5p, K 3p, U 6d and Cl 3p. A shell may have gaps between its marks, so its centre is a mean and needn't be a level. Weight in a distant band can pull a mark far out, and the centre too.", "The U lowers the filled states of the shell that it acts on and raises the empty ones, so these figures depend on its size.", "In reality the 5f states of U are much changed by spin–orbit coupling and by correlation, which are left out, so their figures are only a rough guide.", "The shares of the highest filled and the lowest empty state are means over any states that are degenerate with them. Those within 0.3 eV can differ, since a flatter band nearby can outweigh that state.", "The empty d shell of Cs isn't projected on, so the other atoms' shares take in part of that weight.", "The d shell of U is wide enough to take in part of the neighbours' states, so its weight in the filled states can be too high.", "These states are calculated without spin–orbit coupling, which would split Cs 5p.", "The remaining notes are on the crystal's structure and ground state.", "The ground state's moments on uranium are the spins alone, without the orbital moments that spin–orbit coupling brings. The real moments on uranium, and their order, may be quite different, or they may vanish.", "In our tests on UO₂, CeO₂ and CeF₃, the gap in r²SCAN+U was about 1 to 3 eV too narrow (against the measured gaps in Chen and Kaltsoyannis, J. Phys. Chem. C 126, 11426, 2022; Lukens et al., Chemical Science, 2023; and Itoh et al., Journal of Luminescence, 2009).", "With spin–orbit coupling a gap in r²SCAN+U is usually too narrow, so it needn't be nearer the real one than the gap without.", "r²SCAN+U can choose the wrong magnetic order, or give one to a crystal that really has none."], "caution": "Some of these results are doubtful; see the notes after them.", "values": {"filled_shells": {"Cs 5p": {"electrons_per_atom": 6.0, "centre_eV": -9.71, "lower_mark_eV": -9.7, "upper_mark_eV": -9.7}, "K 3p": {"electrons_per_atom": 6.0, "centre_eV": -14.07, "lower_mark_eV": -14.3, "upper_mark_eV": -14.0}, "U 6d": {"electrons_per_atom": 1.7, "centre_eV": null, "lower_mark_eV": null, "upper_mark_eV": -4.5}, "U 5f": {"electrons_per_atom": 3.3, "centre_eV": -0.12, "lower_mark_eV": -2.5, "upper_mark_eV": 0.0}, "Cl 3p": {"electrons_per_atom": 5.6, "centre_eV": -4.21, "lower_mark_eV": -5.0, "upper_mark_eV": -3.7}}, "shares_within_0.3_eV_of_the_valence_band_top_percent": {"U 5f": 96, "Cl 3p": 4, "the rest": 1}, "shares_within_0.3_eV_of_the_conduction_band_bottom_percent": {"U 6d": 14, "U 5f": 3, "Cl 3p": 3, "the rest": 80}, "shares_of_the_highest_filled_state_percent": {"U 5f": 95, "Cl 3p": 4}, "shares_of_the_lowest_empty_state_percent": {"the rest": 100}, "other_spins_edge_below_the_valence_band_top_eV": 3.51, "other_spins_edge_above_the_conduction_band_bottom_eV": 0.04, "top_and_bottom_have_opposite_spins": false}, "structure": {"cell": {"a": 11.435}, "sites": [["Cs", "8c", 0.25, 0.25, 0.25], ["K", "4a", 0, 0, 0], ["U", "4b", 0.5, 0.5, 0.5], ["Cl", "24e", 0.2598, 0, 0]], "relaxed_in": "r²SCAN+U (U = 1 eV on uranium)", "starting_structure": "a calculated one from the Alexandria database"}, "ground_state": {"method": "r²SCAN+U", "program": "dft", "energy_above_hull_meV_per_atom": 21, "magnetic_order": "ferromagnetic", "kind_of_order_is_decided_in_this_method": false}, "notes_on_the_results": {"notes": ["Part of U 6d lies far down, among the s bands, which pull its lower mark down to −16.5 eV, and can pull its centre too, which comes out at −6.88 eV, so neither is given as a value.", "The highest energy at which Cs 5p holds most of the states is −9.66 eV, and the next band begins 4.15 eV above that. The highest energy at which K 3p holds most of the states is −14.01 eV, and the next band begins 4.25 eV above that.", "The rest of the states lies in shells that aren't named, such as most elements' outer s, or in no orbital, as between the atoms. At the conduction-band bottom it is so large that the named shells are a poor description. Most metals' empty p shells aren't projected on, so their neighbours' counts and shares take in part of that weight.", "The remaining notes are on the crystal's structure and ground state.", "The magnetic order is undecided, since the lowest states are too close to rank with confidence. The spins lie 8.1 Å or more apart and hardly couple, so they would be paramagnetic at all but the lowest temperatures.", "The electrons with a U may settle in several states, and this is the lowest that a search found in this cell."]}, "run_times": {"this_property": ["r²SCAN+U single point with density of states (10 atoms, 4×4×4 k-mesh, 9×9×9 k-mesh for the density of states, spin-polarised): 27 s on 16 vCPUs (Intel Xeon)."]}}